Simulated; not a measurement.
{"property": "capture of carriers at a defect's level", "host": "β-Si₃N₄", "formula": "Si3N4", "space_group": "P6_3/m", "defect": "Al on a site of Si next to Si on a site of N", "symbol": "Al_Si–Si_N", "level": "(+3/+2)", "lies_on": "site 1 of N's 2 kinds (3 Si at a mean 1.73 Å in the crystal)", "method": "Every value is calculated by DFT, and not measured, in our plane-wave PAW DFT code. Each is under its method's name: the screened hybrid HSE06; DD-r²SCAN, which is r²SCAN with a share of 1/ε∞ = 0.248 of unscreened exact exchange; the middle-range hybrid HISS; or plain r²SCAN, whose gap is too narrow. The cell has 168 sites, on r²SCAN's lattice, with one mean-value k-point and smooth cutoffs centred on 480 eV (HSE06 and HISS) and 510 eV (DD-r²SCAN and r²SCAN). Each charge's start came from a search of many sites, shapes and spins in r²SCAN and HSE06, on an earlier build. HSE06 relaxed those starts. To find two states that a downhill path joins, one charge's structure is then given the other charge and relaxed. Each method relaxed both states at those spins, and followed each along the line through the minima, with closed shells kept unpolarised. Lower electronic states were searched for at both minima's structures, and not at the other points. The points take a looser SCF tolerance than the default, which moved a test's energy by under 0.2 meV. Where the carrier leaves its orbital on the defect, the difference of the two curves is extended as a straight line. Levels have Kumagai and Oba's correction (Phys. Rev. B 89, 195205), and count from that method's own band edges. The ions beyond the cell are added, as a second vibration that a point charge displaces, to the relaxation energies, Huang–Rhys factors, light, barriers and cross-sections. Cross-sections follow Alkauskas, Yan and Van de Walle (Phys. Rev. B 90, 075202), on each method's anharmonic curves. All take HSE06's electron–phonon coupling with the bands within 26 meV of the edge, uncorrected for the cell's charge, and a point charge's Sommerfeld factor at HSE06's harmonic mean mass. That analysis is by our own code. There is no spin–orbit coupling, dispersion term, vibrational entropy or narrowing of the gap by vibrations.", "lab_check": {"result": "This kind missed most of the marks that were set before it was compared with measurements. Only its levels passed. The figures are HSE06's, mostly for Si, Ge and GaN, and no gate oxide or silicon nitride was checked.", "levels": "Passed in HSE06 and DD-r²SCAN, and missed in the other two. 55 of 57 were found, and missed by 0.13 eV on average (10% of the gap), and by up to 0.67. DD-r²SCAN's missed by 0.13, HISS's by 0.18 and r²SCAN's by 0.28. Differences within a host missed by 0.14 eV, which is 90% of their mean size, though those over 0.2 eV had the right sign in 93% of pairs. The only three in oxides (Ga₂O₃ and ZnO) were all about 0.4 eV too shallow (34 to 71% of their depth). HSE06's gaps of GaN and AlN are 8% too narrow, and the other hybrids' 5 to 16% too wide. Oxides' gaps may be further off.", "relaxation_energies": "Missed. 20 were too large by 0.17 eV on average (53% of the measured mean), as an offset and not a factor, and the other hybrids' were larger still. In GaN about 0.07 eV of that comes from how the measured ones are defined. Changes within a host were good to 28%, and those over 0.1 eV had the right sign in 96% of pairs. Ten phonon energies were 37% too low, largely as they leave out the ions beyond the cell.", "light": "Missed. All 16 energies were too low, by 0.45 eV on average (17%; DD-r²SCAN's missed by 12% and HISS's by 11%) and by up to 1.3 in ZnO, though changes over 0.2 eV within a host all had the right sign. Ten widths in GaN were within 11% on average, but their order was unreliable.", "cross_sections": "Missed badly. 30 of 44 got a value. The 16 that release under three times their relaxation energy were off by a median factor of 10, and by up to 10⁵. The other 14 were off by a median factor of about 6,000, and by up to 10¹⁰ or more, nearly all too low, as were all 7 at attractive centres.", "barriers": "Missed. The cross-sections' own had a value for only 11, which missed by 0.02 eV on average, or as much as their size. Of the 16 classical barriers on the curves, 8 were under 0.1 eV, and the rest were 0.12 to 2.3 eV. So a high barrier or a small cross-section here doesn't show that the real capture is slow."}, "known_error": "A random sample, of 69 levels of 25 defects, was repeated in HSE06 in a cell about twice as large, at one k-point. In gaps over 2 eV the levels moved by 0.3% of the gap on average, the relaxation energies by 1.5% of their mean and the barriers by 5% of theirs. In narrower gaps those were 1.3%, 7% and 27%, the last mostly in a few cases. Cross-sections typically moved under twofold, but at worst by over 10⁵ (in Ge). By the later, fuller set of those repeats, about one in nine distances between the minima, and one in seven Huang–Rhys factors, moved by 10% or more. Searching 26 crossings in all coordinates changed their barriers by about 20% of their mean, and lowered 5 by over 0.1 eV. In a small cell, VASP's HSE06 repeated 172 sums of the two relaxation energies to 0.3% of their mean in the wider gaps, and to 0.5% in the narrower. In one more it ended in another electronic state, and was 55% higher. A barrier that rests on an extended curve is rough. Searching 61 defects again, with three times the random moves, found a lower state at 7 of their 183 stable charges (4%).", "definitions": "Q is the mass-weighted distance along the straight line from the higher charge's minimum (x = 0) to the lower's (x = 1). A charge's relaxation energy is its energy at the other's structure above its own minimum. Its phonon energy is from the cell's curvature along Q about that minimum, and its Huang–Rhys factor counts the phonons in its relaxation. A barrier on the curves is the least classical energy at which the two states meet, with the carrier at its band's edge. Tunnelling or a crossing off the line can make a real activation energy far lower, and a repulsive centre's field adds to it. Marcus's is (released − λ)²/4λ, for the mean relaxation energy λ, where the two are within twofold. A capture is inverted if it releases more than the final charge's relaxation energy. Light's energies are vertical ones, between the level and that band's edge. They're given where they lie in the gap and both charges keep the carrier on the defect, and don't show that it glows. A width is at half height, for a Gaussian. It takes one vibration along the line for all those in the cell, and so is narrower than they would give wherever soft and stiff ones both take part. A cross-section is for direct capture by many phonons alone, into one final structure, and is the coefficient over √(3kT/m), with the density-of-states mass. It leaves out capture through excited or hydrogen-like states, other vibrations, Auger capture and light, so a real one can be far larger. The carrier is taken to be in its band, though many oxides trap holes by themselves. A host's atom between the sites, with an empty site beside it, has sometimes just swung aside by about 1 Å, with its bonds whole. A small v is a vacancy.", "notes_with_values_in_HSE06_unless_they_name_another_method": ["Some of these results are doubtful; see the notes after them."], "band_gap_eV": {"HSE06": 5.77, "DD-r²SCAN": 6.95, "HISS": 6.62, "r²SCAN": 4.99}, "level_above_valence_band_eV": {"HSE06": 0.02, "DD-r²SCAN": 0.55, "HISS": 0.39, "r²SCAN": -0.46}, "distance_between_the_minima_u½Å": {"HSE06": 1.43, "DD-r²SCAN": 1.42, "HISS": 1.42, "r²SCAN": 1.37}, "longest_move_of_an_atom_Å": {"HSE06": 0.12, "DD-r²SCAN": 0.13, "HISS": 0.12, "r²SCAN": 0.12}, "part_of_each_relaxation_energy_from_ions_beyond_the_cell_eV": 0.21, "states": [{"charge": 3, "net_spin_μB": 1, "structure_in_HSE06": "One Al lies between the sites, with 4 N at 1.80 to 2.04 Å. One Si lies 0.95 Å from a 3-fold site of N, with 2 N at 1.88 to 1.89 Å and 1 Si at 2.39 Å. A 4-fold site of Si is empty, 1.40 Å from the Al and 1.42 Å from the Si. Those two atoms are 2.73 Å apart.", "relaxation_is_a_rough_one_from_an_extended_curve_in": "r²SCAN", "relaxation_energy_eV": {"HSE06": 0.82, "DD-r²SCAN": 0.89, "HISS": 0.93, "r²SCAN": 0.72}, "phonon_energy_meV": {"HSE06": 50, "DD-r²SCAN": 53, "HISS": 55, "r²SCAN": 49}, "Huang_Rhys_factor": {"HSE06": 14.0, "DD-r²SCAN": 14.0, "HISS": 15.0, "r²SCAN": 12.0}}, {"charge": 2, "net_spin_μB": 0, "structure_in_HSE06": "One Al lies between the sites, with 4 N at 1.79 to 2.06 Å. One Si lies 0.87 Å from a 3-fold site of N, with 2 N at 1.91 to 1.96 Å and 2 Si at 2.25 to 2.34 Å. A 4-fold site of Si is empty, 1.34 Å from the Al and 1.51 Å from the Si. Those two atoms are 2.78 Å apart.", "relaxation_energy_eV": {"HSE06": 0.94, "DD-r²SCAN": 1.01, "HISS": 1.05, "r²SCAN": 0.87}, "phonon_energy_meV": {"HSE06": 56, "DD-r²SCAN": 59, "HISS": 61, "r²SCAN": 55}, "Huang_Rhys_factor": {"HSE06": 15.0, "DD-r²SCAN": 15.0, "HISS": 15.0, "r²SCAN": 14.0}}], "electron_capture": {"reaction": "Al_Si–Si_N(+3) + e⁻ → Al_Si–Si_N(+2)", "centre": "attractive", "energy_released_eV": {"HSE06": 5.74, "DD-r²SCAN": 6.4, "HISS": 6.23, "r²SCAN": 5.45}, "barrier_rests_on_an_extended_curve_in": "HSE06 and r²SCAN", "barrier_on_the_curves_eV": {"HSE06": "over 2.5", "DD-r²SCAN": "over 2.5", "HISS": "over 2.5", "r²SCAN": "over 2.5"}, "Marcus's_barrier_eV": {"HSE06": "over 2.5", "DD-r²SCAN": "over 2.5", "HISS": "over 2.5", "r²SCAN": "over 2.5"}, "emitted_light_eV": {"HSE06": 4.8, "DD-r²SCAN": 5.4, "HISS": 5.19, "r²SCAN": 4.58}, "its_width_at_0_K_eV": {"HSE06": 0.62, "DD-r²SCAN": 0.64, "HISS": 0.65, "r²SCAN": 0.6}, "doubts_on_the_cross_section": "In HSE06 the capture releases over three times its relaxation energy, where one vibration gives far too little, and other routes usually take over. An attractive centre often captures much faster through its hydrogen-like states.", "direct_multiphonon_cross_section_at_300_K_cm²": {"HSE06": "under 1e-24", "DD-r²SCAN": "under 1e-24", "HISS": "under 1e-24", "r²SCAN": "under 1e-24"}, "in_HSE06": {"coupling_eV_per_u½Å": 0.031, "coupling_taken_at": "Al_Si–Si_N(+2)", "Sommerfeld_factor_at_300_K": 43.0}}, "hole_capture": {"reaction": "Al_Si–Si_N(+2) + h⁺ → Al_Si–Si_N(+3)", "centre": "repulsive", "energy_released_eV": {"HSE06": 0.02, "DD-r²SCAN": 0.55, "HISS": 0.39, "r²SCAN": -0.46}, "barrier_on_the_curves_eV": {"DD-r²SCAN": 0.04, "HISS": 0.09}, "Marcus's_barrier_eV": {"HSE06": 0.21, "DD-r²SCAN": 0.04, "HISS": 0.09, "r²SCAN": 0.49}, "absorbed_light_that_frees_the_carrier_eV": {"HSE06": 0.97, "DD-r²SCAN": 1.56, "HISS": 1.44, "r²SCAN": 0.41}, "doubts_on_the_cross_section": "A point charge overstates the repulsion of so heavy or weakly screened a carrier.", "direct_multiphonon_cross_section_at_300_K_cm²": {"HSE06": "under 1e-24", "DD-r²SCAN": 2.7e-24, "HISS": "under 1e-24", "r²SCAN": "under 1e-24"}, "in_HSE06": {"coupling_eV_per_u½Å": 0.0029, "coupling_taken_at": "Al_Si–Si_N(+3)", "Sommerfeld_factor_at_300_K": 2.1e-07}}, "agreement_between_methods": {"the_level_lies": {"in the gap's lower half": "HSE06, DD-r²SCAN and HISS", "outside the gap": "r²SCAN"}, "the_lower_barrier_on_the_curves_is": {"the hole's": "HSE06, DD-r²SCAN, HISS and r²SCAN"}, "the_electron's_capture_is": {"inverted": "HSE06, DD-r²SCAN, HISS and r²SCAN"}, "the_hole's_capture_is": {"not inverted": "HSE06, DD-r²SCAN, HISS and r²SCAN"}, "range_of_λ_among_the_hybrids_as_percent_of_its_mean": 12}, "atoms_in_HSE06": {"orbital_that_takes_the_carrier": "By Löwdin's projections at x = 0.5 and one k-point, which can make like atoms differ, it has 32% on Si1 (mostly p), 12% on N6 (mostly p), 10% on Si3 (mostly p), 9% on Si2 (mostly p) and 7% on N7 (mostly p), and 5% on the half of the atoms that is furthest from the defect.", "bonds_and_near_distances_that_change_most_Å_from_+3_to_+2": ["Si3–Si1 2.505 → 2.340", "Si2–Si1 2.386 → 2.251", "N1–Si1 1.877 → 1.962", "Si3–N8 1.700 → 1.744", "N6–Si4 1.740 → 1.708", "Si2–N9 1.687 → 1.717"], "columns": "atom | place at x = 0, in Å from the defect's middle | move to x = 1, in Å | moments at x = 0 and 1, in μB", "nearest_atoms": ["Al1 | -1.10 0.74 -0.32 | 0.04 -0.04 0.00 | 0.00 0.00", "Si1 | 1.07 -0.67 0.54 | 0.11 -0.06 -0.03 | 0.28 0.00", "N1 | 0.08 0.78 1.21 | 0.02 -0.02 -0.01 | 0.01 0.00", "N2 | -1.49 -1.03 -0.21 | -0.06 0.00 -0.02 | 0.04 0.00", "N3 | -0.04 0.94 -1.75 | 0.01 0.00 -0.01 | 0.00 0.00", "N4 | 1.38 -1.10 2.36 | 0.03 -0.02 0.01 | 0.01 0.00", "N5 | -1.08 2.78 -0.22 | 0.01 -0.01 0.00 | 0.00 0.00", "Si2 | 3.29 -0.25 -0.21 | -0.04 0.04 0.03 | 0.12 0.00", "Si3 | 1.15 -3.05 -0.22 | -0.05 0.10 0.03 | 0.13 0.00", "N6 | 2.95 1.40 -0.23 | 0.10 0.07 -0.01 | 0.11 0.00", "N7 | 0.38 -3.44 1.25 | 0.00 -0.07 0.02 | 0.07 0.00", "N8 | 2.78 -3.51 -0.22 | -0.03 0.01 0.01 | 0.01 0.00", "N9 | 3.88 -0.86 -1.67 | 0.00 0.03 0.02 | 0.01 0.00", "Si4 | 2.83 2.31 -1.72 | 0.03 0.02 0.01 | 0.01 0.00"]}, "curves_in_HSE06": {"columns": "x | Q in u½Å | the cell's energy in eV above its own minimum, of Al_Si–Si_N(+3) | of Al_Si–Si_N(+2). Brackets mark a point that the curve leaves out, as one charge's electrons are changing their state there or before it, and a dash one that wasn't obtained.", "points": ["-2.09 | -2.99 | 2.588 | (6.042)", "-1.52 | -2.17 | 1.393 | 4.233", "-0.99 | -1.41 | 0.596 | 2.736", "-0.48 | -0.68 | 0.139 | 1.559", "0.00 | 0.00 | 0.000 | 0.737", "0.25 | 0.36 | 0.039 | 0.420", "0.50 | 0.72 | 0.154 | 0.190", "0.75 | 1.07 | 0.347 | 0.048", "1.00 | 1.43 | 0.613 | 0.000", "1.43 | 2.05 | (1.155) | 0.145", "1.87 | 2.68 | – | 0.606", "2.31 | 3.31 | – | 1.405", "2.78 | 3.97 | – | 2.602"]}, "host_crystal": {"primitive_cell_Å": ["0.0000 0.0000 -2.9061", "3.8027 -6.5865 0.0000", "-7.6055 0.0000 0.0000"], "supercell_matrix": [[0, 2, 1], [0, 1, -1], [-4, -1, 0]], "nearest_image_Å": 13.2, "means_over_directions_in_r²SCAN": {"optical_permittivity": 4.02, "static_permittivity": 7.75, "mean_longitudinal_optical_phonon_meV": 130}, "masses_of_one_band_and_valley_in_HSE06": {"electron": {"density_of_states": 0.71, "harmonic_mean": 0.47}, "hole": {"density_of_states": 1.0, "harmonic_mean": 0.96}}}, "notes_on_the_results": {"notes_with_values_in_HSE06_unless_they_name_another_method": ["This Al_Si–Si_N(+3) lies 0.18 eV above the lowest that was found at that charge, which is no longer the defect as it's named. The level between the two charges' lowest states is at 0.20 eV from the valence band's edge.", "In Al_Si–Si_N(+3), Al has left its site.", "Al_Si–Si_N(+3) is never the lowest charge if another defect of the same atoms counts at +4 (a negative U), by at least 0.22 eV: +4 and +2 are equal at 0.41 eV from the valence band's edge.", "In Al_Si–Si_N(+2), Al has left its site.", "In r²SCAN the level lies outside the gap, so one of the two charges would give up its carrier to a band."]}, "run_times": ["HSE06 relaxation and search for lower electronic states in our DFT code, 4 runs (168 atoms): 18 to 25 s each on one H100.", "HSE06 in our DFT code: both charges' relaxations, the points of both curves, and the searches for lower electronic states (168 atoms): 110 s on one H100.", "HSE06 relaxation of the perfect supercell, and band edges in the primitive cell, in our DFT code (168 atoms): 27 s on one H200.", "HSE06 electron–phonon couplings with the band edges in our DFT code (168 atoms): 101 s on one H100.", "DD-r²SCAN in our DFT code: both charges' relaxations, the points of both curves, and the searches for lower electronic states (168 atoms): 173 s on one H100.", "DD-r²SCAN relaxation of the perfect supercell, and band edges in the primitive cell, in our DFT code (168 atoms): 17 s on one H200.", "HISS in our DFT code: both charges' relaxations, the points of both curves, and the searches for lower electronic states (168 atoms): 152 s on one H100.", "HISS relaxation of the perfect supercell, and band edges in the primitive cell, in our DFT code (168 atoms): 37 s on one H200.", "r²SCAN in our DFT code: both charges' relaxations, the points of both curves, and the searches for lower electronic states (168 atoms): 546 s on 32 vCPUs (AMD EPYC 9755).", "r²SCAN relaxation of the perfect supercell, and band edges in the primitive cell, in our DFT code (168 atoms): 12 s on 32 vCPUs (AMD EPYC)."]}